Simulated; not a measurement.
{"formula": "C15H10CsNO5", "space_group": "P2_1", "property": "one free layer's structure and bands, and the energy to peel it off the crystal", "method": {"name": "r²SCAN+rVV10, with HSE06 for the gap that is marked so", "program": "dft", "known_error": "In our tests its exfoliation energies lay within the wide scatter of measurements for three crystals and 35% under the one measurement for a fourth, the gaps of 11 monolayers were on average a fifth narrower than tunnelling spectra give on a substrate (which itself narrows them), and the ionisation energies of three dichalcogenides were within 0.15 eV of the usual values on a substrate, so that with the narrow gaps their affinities came out 0.4 to 0.6 eV too large, while wide-gap BN's ionisation energy was 1.5 eV too small. Those tests were all without HSE06."}, "notes": ["Energies are for each Å² that the layer has in the crystal.", "The layers touch through hydrogen atoms and may be held by hydrogen bonds, which hold none of the crystals in our tests.", "The layer's values leave out spin–orbit coupling.", "The shortest contact between the crystal's layers is H–H.", "The layer was relaxed with about 14 Å of vacuum between its images, keeping its symmetry, and wasn't tested for distortions or unstable vibrations.", "The space group and the ground state are the bulk crystal's, as are the sizes of the errors in the later notes, though their warnings about the method hold for the layer too.", "The remaining notes are on the crystal's structure and ground state.", "The gap in r²SCAN+rVV10 is typically 20 to 30% too narrow, by our tests."], "caution": "Some of these results are doubtful; see the notes after them.", "values": {"exfoliation_energy_meV_per_Å2": null, "exfoliation_energy_without_relaxing_the_layer_meV_per_Å2": 43.3, "layer_band_gap_eV": null, "layer_spacing_in_the_crystal_Å": 10.99, "shortest_contact_between_layers_Å": 2.18}, "structure": {"free_layer": {"layer_group_in_its_standard_setting": "p2_111", "cell": {"a": 5.991, "b": 8.111, "gamma": 90.0}, "columns": ["element", "x", "y", "height_Å"], "atoms": [["Cs", 0.2661, 0.9051, -1.329], ["Cs", 0.7661, 0.0949, 1.329], ["C", 0.6642, 0.1593, -6.942], ["C", 0.535, 0.4479, -6.656], ["C", 0.8117, 0.0358, -6.609], ["C", 0.6857, 0.3182, -6.381], ["C", 0.5627, 0.6004, -6.074], ["C", 0.9831, 0.0646, -5.68], ["C", 0.8644, 0.3481, -5.476], ["C", 0.7416, 0.6297, -5.201], ["C", 0.0092, 0.2188, -5.117], ["C", 0.8905, 0.5052, -4.904], ["C", 0.1762, 0.2421, -4.047], ["C", 0.0633, 0.5333, -3.884], ["C", 0.2998, 0.4165, -2.144], ["C", 0.5093, 0.3086, -1.92], ["C", 0.1229, 0.3951, -1.053], ["C", 0.6229, 0.6049, 1.053], ["C", 0.0093, 0.6914, 1.92], ["C", 0.7998, 0.5835, 2.144], ["C", 0.5633, 0.4667, 3.884], ["C", 0.6762, 0.7579, 4.047], ["C", 0.3905, 0.4948, 4.904], ["C", 0.5092, 0.7812, 5.117], ["C", 0.2416, 0.3703, 5.201], ["C", 0.3644, 0.6519, 5.476], ["C", 0.4831, 0.9354, 5.68], ["C", 0.0627, 0.3996, 6.074], ["C", 0.1857, 0.6818, 6.381], ["C", 0.3117, 0.9642, 6.609], ["C", 0.035, 0.5521, 6.656], ["C", 0.1642, 0.8407, 6.942], ["O", 0.2968, 0.1298, -3.676], ["O", 0.0939, 0.6695, -3.389], ["O", 0.6741, 0.3363, -2.664], ["O", 0.011, 0.2425, -1.152], ["O", 0.5066, 0.2139, -0.93], ["O", 0.0066, 0.7861, 0.93], ["O", 0.511, 0.7575, 1.152], ["O", 0.1741, 0.6637, 2.664], ["O", 0.5939, 0.3305, 3.389], ["O", 0.7968, 0.8702, 3.676], ["N", 0.1875, 0.3975, -3.451], ["N", 0.6875, 0.6025, 3.451], ["H", 0.5282, 0.1357, -7.631], ["H", 0.3956, 0.4247, -7.322], ["H", 0.7933, 0.9142, -7.042], ["H", 0.4441, 0.6983, -6.272], ["H", 0.0931, 0.9659, -5.364], ["H", 0.7612, 0.7484, -4.717], ["H", 0.3609, 0.5432, -2.122], ["H", 0.8788, 0.2623, -1.742], ["H", 0.003, 0.4969, -1.121], ["H", 0.2067, 0.4023, -0.084], ["H", 0.7067, 0.5977, 0.084], ["H", 0.503, 0.5031, 1.121], ["H", 0.3788, 0.7377, 1.742], ["H", 0.8609, 0.4568, 2.122], ["H", 0.2612, 0.2516, 4.717], ["H", 0.5931, 0.0341, 5.364], ["H", 0.9441, 0.3017, 6.272], ["H", 0.2933, 0.0858, 7.042], ["H", 0.8956, 0.5753, 7.322], ["H", 0.0282, 0.8643, 7.631]], "relaxed_in": "r²SCAN+rVV10"}, "bulk_crystal": {"cell": {"a": 9.258, "b": 6.525, "c": 11.191, "beta": 100.78}, "sites": [["Cs", "2a", 0.0858, -0.0013, 0.1208], ["C", "2a", 0.0773, 0.5075, 0.3169], ["C", "2a", 0.0812, 0.5043, 0.4429], ["C", "2a", 0.2063, 0.5053, 0.2721], ["C", "2a", 0.2156, 0.4917, 0.6554], ["C", "2a", 0.214, 0.5004, 0.5237], ["C", "2a", 0.2684, 0.3025, 0.8998], ["C", "2a", 0.3431, 0.6845, 0.928], ["C", "2a", 0.3439, 0.5039, 0.3521], ["C", "2a", 0.3469, 0.5023, 0.4795], ["C", "2a", 0.3604, 0.4815, 0.8651], ["C", "2a", 0.3873, 0.0023, 0.4829], ["C", "2a", 0.3895, 0.0048, 0.6086], ["C", "2a", 0.4828, 0.5018, 0.561], ["C", "2a", 0.4866, 0.5002, 0.6925], ["C", "2a", 0.4788, 0.506, 0.3105], ["O", "2a", 0.1027, 0.4786, 0.6965], ["O", "2a", 0.2085, 0.3273, 0.99], ["O", "2a", 0.2022, 0.7744, 0.8986], ["O", "2a", 0.2696, 0.141, 0.8382], ["O", "2a", 0.3974, 0, 0.2338], ["N", "2a", 0.3526, 0.4972, 0.7328], ["H", "2a", 0.0197, 0.0043, 0.5211], ["H", "2a", 0.0283, 0.0125, 0.7441], ["H", "2a", 0.2053, 0.5018, 0.1746], ["H", "2a", 0.2193, 0.9201, 0.8776], ["H", "2a", 0.2881, 0.0099, 0.6437], ["H", "2a", 0.2838, 0.0019, 0.4188], ["H", "2a", 0.3713, 0.6527, 0.026], ["H", "2a", 0.4261, 0.7908, 0.9058], ["H", "2a", 0.4743, 0.4364, 0.8997], ["H", "2a", 0.4782, 0.5114, 0.2136]], "relaxed_in": "r²SCAN+rVV10", "starting_structure": "a measured one from the Crystallography Open Database"}}, "ground_state": {"method": "r²SCAN+rVV10", "program": "dft", "energy_above_hull_meV_per_atom": 180, "magnetic_order": "none"}, "notes_on_the_results": {"notes": ["As the free layer relaxes it breaks or forms bonds (C–H goes from 6.65 to 1.08 Å), so it's no longer the crystal's layer. The state of the free layer is in doubt, since its cell was still changing at our limit on its steps. So the relaxed layer's figures are unreliable, and none is given as a value. Its structure is given as its runs left it.", "The layer changes its shape when it's freed, with atoms moving by up to 4.1 Å.", "The layer's gap comes out indirect, with its valence top at a point 0.8 of the way from Γ to S and its conduction bottom at Γ, but by under 0.1 eV, too little for the method to settle.", "In HSE06, by the DFT code, at the same positions and without spin–orbit coupling, the layer's gap is 3.11 eV, direct or nearly so. The crystal's gap in HSE06 is 3.11 eV."]}, "run_times": {"this_property": ["r²SCAN+rVV10 single point, 5 runs (64 atoms): from 17 s (36 k-points) to 25 s (12 k-points, cell with vacuum) on 16 vCPUs, summing to 1.8 min.", "r²SCAN+rVV10 relaxation in a fixed cell, 11 runs (64 atoms, 12 k-points, cell with vacuum): from 68 s (13 steps) to 3.2 min (26 steps) on 16 vCPUs (AMD EPYC), summing to 20 min.", "r²SCAN+rVV10 single point with band energies, 2 runs (64 atoms, 12 k-points, cell with vacuum): 48 s (bands at 25 k-points) and 52 s (bands at 26 k-points) on 16 vCPUs (AMD EPYC).", "HSE06 single point with band energies, 2 runs (64 atoms): 36 s (18 k-points, bands at 2 k-points) and 51 s (6 k-points, bands at 1 k-point, cell with vacuum) on 32 vCPUs (AMD EPYC).", "Together these used 6.9 vCPU-hours."]}}